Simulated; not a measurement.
{"formula": "La2RuZn", "space_group": "P2_1/m", "property": "optical response and colour of a metal", "method": {"name": "r²SCAN", "program": "dft", "known_error": "In our tests on 21 metals, its reflectance near 633 nm missed the measured one by 4 percentage points in the median, but by 19 to 28 in copper, TiN and AuAl₂, and in an earlier test by 38 in VN."}, "notes": ["The spectrum is that of independent particles, without local fields or spin–orbit coupling. The free electrons' damping isn't calculated, but taken as 0.1 eV. The transitions between bands are smeared by 0.1 eV, and their lifetimes, which would smooth peaks and dips, are left out.", "A reflectance is a flat surface's at normal incidence, and the colour is that of its mirror reflection in daylight. They and ε are means over polarisations. The film is free-standing and has that mean ε, and the sunlight is AM1.5G. The sphere is far smaller than the wavelength, and a value for a range is a mean over photon energy.", "r²SCAN misplaces the f levels of La, so the transitions from or to them are unreliable.", "The lowest plasmon is taken as the first energy at which ε₁ rises through zero with an ε₂ under 2, or under 5 if that zero is sharp. The strongest peak of energy loss can lie far higher. Over 8 eV ε₁ often grazes zero, so the plasmon can be many eV wide, and another zero could have counted. Its energy hasn't been tested against measurement."], "values": {"unscreened_plasma_energy_of_free_electrons_eV": 3.02, "least_unscreened_plasma_energy_over_polarisations_eV": 2.68, "polarisation_of_plasmon_and_onset": "in the direction in which the crystal conducts best", "lowest_plasmon_eV": 12.07, "interband_onset_eV": null, "reflectance_percent": {"450 nm": 60, "550 nm": 59, "633 nm": 58, "650 nm": 58}, "permittivity_at_633_nm": {"ε1": -2.1, "ε2": 24}, "interband_ε2": {"0.5 eV": 70, "0.75 eV": 50, "1 eV": 37, "1.25 eV": 33, "1.5 eV": 29, "2 eV": 24, "3 eV": 15, "5 eV": 5.6}, "plasmonic_quality_−ε1/ε2_at_633_nm": 0.09, "colour_CIELAB": {"L*": 81, "a*": 1, "b*": -1, "C*": 2}, "sunlight_absorbed_by_an_opaque_piece_percent": 39, "daylight_through_a_10_nm_film_percent": 19, "width_of_hyperbolic_range_eV": 0.0, "absorption_of_a_small_sphere_in_water_um2_per_um3": {"400 to 700 nm": 13, "700 to 1350 nm": 4.7}, "mean_interband_ε2_from_800_to_2500_nm": 42}, "structure": {"cell": {"a": 6.233, "b": 4.042, "c": 8.605, "beta": 110.4}, "sites": [["La", "2e", 0.1842, 0.25, 0.4071], ["La", "2e", 0.7288, 0.25, 0.9524], ["Ru", "2e", 0.1105, 0.25, 0.7784], ["Zn", "2e", 0.6472, 0.25, 0.284]], "relaxed_in": "r²SCAN", "starting_structure": "a calculated one from the Open Quantum Materials Database"}, "ground_state": {"method": "r²SCAN", "program": "dft", "energy_above_hull_meV_per_atom": 68, "magnetic_order": "none"}, "notes_on_the_results": {"notes": ["The free electrons' plasma energy is 3.02 eV (3.4 at 34° from c, 2.9 along b and 2.7 at 13° from a). The plasmon is given for light polarised in the direction in which the crystal conducts best. That polarisation's ε₁ first rises through zero at 1.31 eV, but with an ε₂ of 24 that is too damped to count as a plasmon. The lowest zero that is sharp, or has little loss, is the plasmon at 12.07 eV.", "For light polarised in the direction in which the crystal conducts best, the ε₂ of the transitions between bands is already over 1 at 0.3 eV, the lowest energy that is looked at, so no onset is given. A clear window, in which it stays under 1 just above the plasmon, is looked for only where the plasmon lies under 5 eV.", "At 633 nm, by axis, ε is −8.0 + 28i along b, 0.02 + 23i at 15° from c and 1.8 + 22i at 35° from a. Depending on the polarisation, the reflectance runs from 54 to 65%, a contrast of 11 points.", "The absorption of a small sphere of it in water has no strong, clear peak between 0.5 and 5 eV, but rises to 95 μm² per μm³ by 5 eV. The sphere's plasmon needs ε₁ near −3.5 and a small ε₂.", "From 0.94 eV to 2.19 eV, ε₁ is negative for one polarisation and positive for another, and that is the widest of several such stretches. But to count as hyperbolic it has to be larger in size than ε₂ in both, and no such range is 0.05 eV wide. Within that stretch it comes nearest at 1.36 eV, where ε is −10 + 45i along b and 6.6 + 28i at 32° from c."]}, "run_times": {"this_property": ["r²SCAN single point with independent-particle optics (8 atoms, 288 k-points, 115 empty bands, k·p interpolation between the k-points): 61 min on 4 vCPUs (AMD EPYC)."]}}